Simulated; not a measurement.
{"formula": "Ca2MnTaO6", "space_group": "P-1", "property": "altermagnetism and spin splitting", "method": {"name": "r²SCAN+U (U = 1.7 eV on Mn)", "program": "dft", "known_error": "Its classing of a given order agreed with a second analysis for all 137 antiferromagnets in our tests, so it is as sure as the calculated order and structure."}, "notes": ["These values belong to the calculated collinear order, which may well not be the real one, and another order would have others.", "The values leave out spin–orbit coupling.", "The remaining notes are on the crystal's structure and ground state.", "In our tests on oxides, the gap in r²SCAN with a U missed measured ones by 0.5 eV on average, and was about as often too wide as too narrow.", "r²SCAN+U can choose the wrong magnetic order, or give one to a crystal that really has none."], "caution": "The crystal's structure or ground state is in some doubt; see the notes after the results.", "values": {"is_altermagnet": false, "largest_spin_moment_within_a_sphere_μB": 3.33}, "structure": {"cell": {"a": 5.494, "b": 5.646, "c": 7.575, "alpha": 89.64, "beta": 89.79, "gamma": 85.92}, "sites": [["Ca", "2i", -0.0003, 0.4499, 0.7515], ["Ca", "2i", 0.4838, 0.0511, 0.2501], ["Mn", "1a", 0, 0, 0], ["Mn", "1h", 0.5, 0.5, 0.5], ["Ta", "1b", 0, 0, 0.5], ["Ta", "1e", 0.5, 0.5, 0], ["O", "2i", 0.0893, 0.0281, 0.7539], ["O", "2i", 0.1833, 0.2791, 0.4501], ["O", "2i", 0.2172, 0.3146, 0.0436], ["O", "2i", 0.2955, 0.8009, 0.0449], ["O", "2i", 0.3033, 0.7937, 0.4541], ["O", "2i", 0.4137, 0.5292, 0.7455]], "relaxed_in": "r²SCAN+U (U = 1.7 eV on Mn)", "starting_structure": "a guess, made by putting other elements into another crystal's structure, and relaxing or resizing it with learned potentials"}, "ground_state": {"method": "r²SCAN+U", "program": "dft", "energy_above_hull_meV_per_atom": 0, "magnetic_order": "antiferromagnetic"}, "notes_on_the_results": {"notes": ["In the calculated order, spins are opposed in half of the Mn1–Mn2 pairs at 5.36 Å and in none of the Mn1–Mn1 pairs at 5.49 Å. An element's sites are numbered as they come in the structure. The real crystal's pattern can be another.", "It isn't an altermagnet, since a translation takes one spin's atoms to the other's, which makes the two spins' bands the same at every k-point. None of the orders that were searched is one.", "The remaining notes are on the crystal's structure and ground state.", "In rougher runs, whose k-points may differ, another magnetic order lies only 1.3 meV per Mn above the one that is given, and has a gap in r²SCAN+U that is about 0.4 eV narrower."]}}